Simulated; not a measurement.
{"formula": "Cu2Cd3P10", "space_group": "R3m", "property": "spin–orbit splittings at the band edges", "method": {"name": "r²SCAN with spin–orbit coupling", "program": "dft", "known_error": "In our tests on 11 semiconductors with no atom heavier than tellurium, r²SCAN's split-off energies were typically 5% under the measured ones (in Carrier and Wei, arXiv:cond-mat/0403409), while its gaps are usually too narrow, and its spin splittings have had only one test against measurement (Sakano et al., arXiv:1205.3005)."}, "notes": ["The bands, and so the gap, were made self-consistent with spin–orbit coupling, with no atom moved.", "Coordinates of k are in the reciprocal axes of the conventional cell.", "The remaining notes are on the crystal's structure and ground state.", "The gap in r²SCAN is typically 20 to 30% too narrow, by our tests."], "structure": {"cell": {"a": 7.436, "c": 18.166}, "sites": [["Cu", "3a", 0, 0, 0], ["Cu", "3a", 0, 0, 0.3834], ["Cd", "9b", 0.1265, 0.8735, 0.8541], ["P", "3a", 0, 0, 0.5119], ["P", "9b", 0.1663, 0.8337, 0.7111], ["P", "9b", 0.1713, 0.8287, 0.342], ["P", "9b", 0.1744, 0.8256, 0.2215]], "relaxed_in": "r²SCAN", "starting_structure": "a calculated one from the Materials Project"}, "values": {"r²SCAN_gap_without_the_coupling_eV": 1.13, "r²SCAN_gap_with_the_coupling_eV": 1.11, "valence_top_at": "near k = (0.22, 0.22, 1.5)", "conduction_bottom_at": "zone-boundary point k = (0, 0.5, 1)", "valence_spin_splitting_meV": 23, "conduction_spin_splitting_meV": 0, "conduction_spin_splitting_coefficient_α_eV_Å": 0.06}, "ground_state": {"method": "r²SCAN", "program": "dft", "energy_above_hull_meV_per_atom": 1, "magnetic_order": "none"}, "notes_on_the_results": {"notes": ["Without the coupling, neither edge is a threefold level that lies clear of the other bands, so no split-off energy is given.", "Spins at the valence edge: the band's two branches lie 23 meV apart. The edge is a valley away from the k-points at which time reversal makes them meet, so it has no linear coefficient.", "Spins at the conduction edge: the band's two branches lie within 1 meV of each other. Near the zone-boundary point k = (0, 0.5, 1) they part by 2αk, with a linear coefficient α of 0.06 eV Å roughly along [0 1 3] and next to nothing across it. The spins keep mostly to one axis, along [1 0 0]. Their component along it makes up 92% of their squared length, with each direction of k weighted by its splitting squared. The points that are equivalent to it, or nearly, have other axes, and over them all the share is 48%. Rashba's pattern makes up 71% of the spins' squared length, with the same weights."]}, "run_times": {"this_property": ["r²SCAN+SOC single point with band energies (15 atoms, 3×3×3 k-mesh, with a search for the band edges over many further k-points): 37 s on 16 vCPUs (AMD EPYC)."]}}